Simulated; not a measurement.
{"formula": "Fe2RuRh5", "space_group": "Pbam", "property": "relaxed structure and formation energy", "method": {"name": "r²SCAN", "program": "dft", "known_error": "On magnetic metals in our tests, it missed measured formation enthalpies by 0.08 eV per atom and volumes by 2% on average. Its competing phases and elements may have used any of our builds. Put on one zero, their energies agreed within 0.13 meV per atom in nine of ten, but about one magnetic run in fifty ended in another state."}, "notes": ["A learned potential took the relaxation's first steps, and DFT finished it. No distortion of lower symmetry was looked for, except any that an order of spins or orbitals brings, so the crystal may be unstable against one.", "The hull is built from a list of measured and predicted phases of these elements, in the same method. Most of those were relaxed by a learned potential and then loosely by DFT, which in a few left the potential's cell as it was.", "In our tests the cohesive energies of 22 transition metals missed by 0.4 eV per atom on average, and a compound carries its elements' errors in proportion.", "The states at the Fermi level are averaged over about 0.1 eV.", "A label such as Rh1 counts that element's sites, in the structure's order.", "The formation energy is relative to ferromagnetic bcc Fe, hcp Ru and fcc Rh.", "Our list of phases has no other structure of this formula, so none was compared.", "r²SCAN puts the magnetic metals Cr, Fe and Co too low in energy beside many of their compounds, so one that has been made can seem unstable, most of all where that element is among its competing phases. In our tests, the formation energies of CoSb, Co₂P, Zr₂Co, HfCo₂, FeGe, FeSi and Cr₃Si lay about 0.1 to 0.2 eV per atom above measured ones, but those of Pt's alloys with Cr or Fe (CrPt₃, FePt, FePt₃ and Fe₃Pt) lay about as far below.", "r²SCAN can give a metal moments that are too large, or that the real one lacks, and can choose the wrong order."], "structure": {"cell": {"a": 5.324, "b": 10.663, "c": 3.783}, "sites": [["Fe", "4g", 0.256, 0.1253, 0], ["Ru", "2b", 0, 0, 0.5], ["Rh", "2d", 0, 0.5, 0.5], ["Rh", "4g", 0.2415, 0.877, 0], ["Rh", "4h", 0.0075, 0.2484, 0.5]], "relaxed_in": "r²SCAN", "before_relaxation": {"source": "a calculated one from the Alexandria database", "space_group": "Pbam", "cell": {"a": 5.365, "b": 10.738, "c": 3.812}, "sites": [["Fe", "4g", 0.2494, 0.1243, 0], ["Ru", "2b", 0, 0, 0.5], ["Rh", "2d", 0, 0.5, 0.5], ["Rh", "4g", 0.2457, 0.877, 0], ["Rh", "4h", 0.0036, 0.2484, 0.5]]}}, "values": {"formation_energy_eV_per_atom": -0.047, "energy_above_hull_meV_per_atom": 75, "cohesive_energy_eV_per_atom": 5.4, "band_gap_eV": 0.0, "states_at_fermi_level_per_eV_per_atom": 0.91, "unenhanced_sommerfeld_coefficient_mJ_per_K2_per_mol_of_atoms": 2.14, "density_g_per_cm3": 11.25, "volume_Å3_per_atom": 13.42, "magnetic_order": "antiferromagnetic", "kind_of_order_is_decided_in_this_method": true, "net_moment_μB_per_formula_unit": 0.0, "dimensions_of_bonding": 3, "is_polar": false, "nearest_neighbours_Å": {"Ru–Rh": 2.64, "Fe–Rh": 2.65}, "neighbours": {"Fe": "10 Rh (4 at 2.65, 2 at 2.66 and 4 at 2.68 Å) and 2 Ru at 2.69 Å [cuboctahedron]", "Ru": "8 Rh (4 at 2.64, 2 at 2.65 and 2 at 2.66 Å) and 4 Fe at 2.69 Å [cuboctahedron]", "Rh1": "4 Fe at 2.66 Å, 2 Ru at 2.66 Å and 6 Rh at 2.68 Å [cuboctahedron]", "Rh2": "2 Ru at 2.64 Å, 4 Fe (2 at 2.65 and 2 at 2.68 Å) and 6 Rh (2 at 2.67, 2 at 2.68 and 2 at 2.69 Å) [cuboctahedron]", "Rh3": "1 Ru at 2.65 Å, 4 Fe (2 at 2.65 and 2 at 2.68 Å) and 7 Rh at 2.66 to 2.69 Å [cuboctahedron]"}, "shortest_distances_of_other_pairs_Å": {"Fe–Fe": 3.73, "Ru–Ru": 3.78}, "lowest_mixture_of_other_formulas": [{"formula": "FeRh", "space_group": "Pm-3m", "share_of_atoms": 0.417, "formation_energy_eV_per_atom": -0.235, "structure_is_from": "the Materials Project"}, {"formula": "FeRh7", "space_group": "Fm-3m", "share_of_atoms": 0.333, "formation_energy_eV_per_atom": -0.065, "structure_is_from": "Alexandria"}, {"formula": "RuRh", "space_group": "P-3m1", "share_of_atoms": 0.25, "formation_energy_eV_per_atom": -0.008, "structure_is_from": "Alexandria"}], "energy_above_that_mixture_meV_per_atom": 75}, "run_times": {"relaxation_and_ground_state": ["The learned potential PET-OMat, first guess at the structure, which DFT may not use (16 atoms): 7 s on 4 vCPUs (AMD EPYC).", "r²SCAN single point, with its SCF unconverged (16 atoms, 48 k-points, spin-polarised): 4.4 min on 4 vCPUs (Intel Xeon).", "r²SCAN single point, 2 runs (16 atoms, spin-polarised): 51 s (216 k-points, light settings) and 1.9 min (48 k-points) on 16 vCPUs (Intel Xeon).", "r²SCAN relaxation, 4 runs (spin-polarised): from 24 s (16 atoms, 180 k-points, 5 steps) to 2.1 min (32 atoms, 120 k-points, 5 steps) on 16 vCPUs, summing to 5.0 min.", "r²SCAN single point (16 atoms, 216 k-points, light settings): 17 s on 4 vCPUs (Intel Xeon).", "r²SCAN single point, 21 runs (spin-polarised): from 12 s (16 atoms, 216 k-points, light settings) to 3.2 min (32 atoms, 224 k-points) on 16 vCPUs, summing to 21 min.", "r²SCAN single point with band energies (32 atoms, 224 k-points, bands at 191 k-points, spin-polarised): 2.6 min on 16 vCPUs (AMD EPYC).", "Together these used 8.7 vCPU-hours."]}}